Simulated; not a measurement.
{"formula": "V3PN", "space_group": "Cmcm", "property": "Bader charges", "method": {"name": "r²SCAN, with Bader's analysis of the density", "program": "our DFT code", "known_error": "In our tests on over 100 crystals, our DFT code's and VASP's mean charges of an element differed by 0.01 e in the median, and by about 0.3 e at most, in perchlorates, where our DFT code's match a calculation with all the electrons."}, "notes": ["Sites are numbered by element in the order of the structure's list, and are given only where an element's atoms differ by 0.05 e or more.", "A Bader charge is not an oxidation state: in a salt it's usually smaller, and in an alloy it also counts how the atoms share the space.", "Our own script averages the atoms' charges, and gives any maximum of the density on a bond between two like atoms of a non-metal or metalloid to those atoms.", "Electrons between the atoms, as in an electride, count as an atom's unless the density has a maximum there."], "values": {"mean_charges_e": {"V": 1.13, "P": -1.66, "N": -1.72}, "charges_of_unlike_sites_e": {"V1": 1.18, "V2": 1.11}, "mean_basin_volumes_Å3": {"V": 9.4, "P": 16.9, "N": 9.7}}, "structure": {"cell": {"a": 3.099, "b": 9.651, "c": 7.338}, "sites": [["V", "4c", 0, 0.0662, 0.25], ["V", "8f", 0, 0.3654, 0.0508], ["P", "4c", 0, 0.748, 0.25], ["N", "4a", 0, 0, 0]], "relaxed_in": "r²SCAN", "starting_structure": "a calculated one from the Materials Project"}, "ground_state": {"method": "r²SCAN", "program": "our DFT code", "energy_above_hull_meV_per_atom": 17, "magnetic_order": "none"}, "run_times": {"this_property": ["Our DFT code, r²SCAN single point with Bader charges (10 atoms, 800 k-points): 18 s on 4 vCPUs (AMD EPYC)."]}}